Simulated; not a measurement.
{"formula": "SrO2", "space_group": "I4/mmm", "property": "vacancy", "of": {"defect": "O vacancy", "charge": 0}, "method": {"name": "r²SCAN supercell, relaxed in a fixed cell", "program": "dft", "known_error": "In 25 pure metals the vacancy's energy was 0.3 eV from the measured one on average and up to 1.1 eV off, and O's in twelve oxides 0.8 eV and up to 1.9; no alloy or metallic compound was checked, and of magnetic compounds only two oxides, whose O vacancies were 0.3 and 0.9 eV too high."}, "notes": ["It is in a supercell of 60 atoms that repeats every 10.4 Å.", "In the compound the chemical potential of O is at most its element's, and wherever it is lower, the vacancy costs less by as much.", "Only the neutral defect was calculated, though in a crystal with a gap a charged one may cost less.", "The remaining notes are on the crystal's structure and ground state.", "A real form can lie above another if it is made at high pressure or temperature. DFT can also misrank two forms, as r²SCAN puts rutile above anatase, and hcp Co above bcc.", "The gap in r²SCAN is typically 20 to 30% too narrow, by our tests."], "caution": "Some of these results are doubtful; see the notes after them.", "values": {"formation_energy_with_its_atom_put_in_its_element_eV": 0.46, "the_same_with_no_atom_moved_eV": 1.14, "element_as": "O₂ molecules", "change_of_net_moment_muB": 0.0}, "structure": {"cell": {"a": 3.538, "c": 6.675}, "sites": [["Sr", "2a", 0, 0, 0], ["O", "4e", 0, 0, 0.3885]], "relaxed_in": "r²SCAN", "starting_structure": "a measured one from the Crystallography Open Database"}, "ground_state": {"method": "r²SCAN", "program": "dft", "energy_above_hull_meV_per_atom": 9, "magnetic_order": "none"}, "notes_on_the_results": {"notes": ["Relaxing moves the nearest atom, O, by 0.43 Å inwards.", "The crystal's gap in r²SCAN is 3.48 eV, and the vacancy leaves no level deep in it, and no free electrons or holes.", "A learned potential (PET-OMat) finds the crystal itself ready to distort, which may be its own error, so DFT started from the undistorted crystal. Other minima weren't looked for, and one may be lower.", "The remaining notes are on the crystal's structure and ground state.", "The crystal lies 9 meV per atom above another structure of this formula, one from OQMD in space group C2/c."]}, "run_times": {"this_property": ["The learned potential PET-OMat, relaxations of a supercell with a vacancy (59 atoms, 1 defect position): 91 s on 16 vCPUs (AMD EPYC).", "r²SCAN relaxation in a fixed cell, 2 runs (2×2×2 k-mesh, 6 steps): 16 s (60 atoms) and 17 s (59 atoms) on 16 vCPUs (AMD EPYC).", "r²SCAN single point, 3 runs (59 atoms): from 14 s to 16 s (both of those: 2×2×2 k-mesh, spin-polarised) on 16 vCPUs (AMD EPYC), summing to 44 s.", "r²SCAN single point, 3 runs: from 4 s (3 atoms, 160 k-points) to 28 s (59 atoms, 2×2×2 k-mesh) on 4 vCPUs (AMD EPYC), summing to 37 s.", "Together these used 47 vCPU-minutes.", "Its runs, timed or not, include those on the perfect crystal, but not any shared ones behind its element's energy."]}}